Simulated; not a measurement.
{"material": "AlN with Sr on 4.17% of the cation sites and Sn on 4.17% of the cation sites, stress-free", "series": ["AlN with 2 X on cation sites and 2 Sn on cation sites, in a cell of 48 formula units, stress-free: the element X changes", "AlN with 2 Sr on cation sites and 2 X on cation sites, in a cell of 48 formula units, stress-free: the element X changes", "AlN with n Sr on cation sites and n Sn on cation sites, in a cell of 48 formula units, stress-free: the number n changes"], "method": "Plane-wave PAW DFT in our DFT code, with static nuclei, in a neutral periodic cell of 48 formula units, Al44Sr2Sn2N48. Structures were searched with the learned potential PET-MAD, which also proposed the steps, and relaxed on r²SCAN+rVV10's forces at the k-point (¼, ¼, ¼). Values in r²SCAN, PBEsol and LDA are each relaxed again in that functional, on its own lattice, and HSE06's are single points on the r²SCAN+rVV10 structures. Energies, gaps and charges are taken on four k-points that include Γ, after a search for lower electronic states, which also tries spin in the main method, and in the others if the gap is narrow. A gap is between the last filled and the first empty level there, a defect's included. The smooth cutoff is centred at 570 eV, or 510 eV in HSE06. The cell's size and c/a are free, and it keeps its hexagonal shape. The cations are in one fixed quasi-random arrangement. Coordinations are Hoppe's effective ones, with their weighted bond lengths. The dopants' and vacancies' sites aren't searched again in the reversed state, so it can differ in energy. Uniform reversal is a climbing elastic band on which the columns of atoms along c are held in step. The atoms are otherwise free. A barrier is its top over the starting state. That top wasn't tested for a second unstable direction, so a lower way may lie beside it. The polarisation is half the charge that a reversal moves along c, by Berry phases. Those phases, and the images' and the reversed state's energies, are at (¼, ¼, ¼). The steepest slope is the field along c at which the band's own path would run downhill throughout. Nothing is relaxed in a field, so it only estimates the intrinsic coercive field. Real films switch by nuclei and moving walls, at lower fields. The free path holds no atoms, and its barrier depends on the cell's size. It was searched with PET-MAD, on which its way between the saddles rests. The other methods have only the saddle that is highest in the main one.", "known_errors": ["The checks against measurements give mean differences, for r²SCAN+rVV10 unless another method is named. Our marks were set beforehand. A value's is in brackets, and changes between compositions or stresses have to be within 50% of their size, with 80% going the right way.", "The polarisation, against the remanent one of AlScN, AlBN, AlYN, AlGdN, GaScN and ZnMgO films: 7% off on 15 values (mark 10%); the changes are 37% off; 6 of 6 go the right way. This met our marks.", "The steepest slope of a uniform reversal's energy against its polarisation, in stress-free cells, against alloy films' coercive fields: 4.0 times as large on 9 values (mark 50%). This missed our marks. In clamped AlScN it's 6 times. Films switch by nuclei and moving walls.", "That slope's relative changes, against those of coercive fields: the changes are 39% off; 12 of 14 go the right way. This met our marks.", "Barriers have no measured values. Other dopants weren't checked, nor the effects of vacancies.", "VASP's r²SCAN+rVV10 differs by 1% on 6 barriers (of 228 meV per formula unit on average).", "In undoped crystals, on 24 barriers (of 409 meV per formula unit on average), the differences from the RPA are 3% for r²SCAN+rVV10, 4% for r²SCAN, 8% for PBEsol, 4% for LDA and 2% for HSE06.", "The free path is searched twice, the second time harder, and the lower sound one is kept. ", "Our DFT code warns that the Berry phases' mesh is coarse, but 2×2×4 k-points changed 7 polarisations by 0.2% at most.", "Another quasi-random arrangement of the dopants changed 12 uniform barriers by 4% on average, and 19 meV per formula unit at most."], "starting_state": {"r²SCAN+rVV10": {"a_A": 3.154, "c_A": 5.046, "c_over_a": 1.6, "mean_u": 0.3825, "least_and_most_buckling_of_a_column_A": [0.31, 0.68], "volume_per_cation_site_A3": 21.74, "by_element": {"Al": {"coordination": 4.0, "bond_A": 1.898, "bader_charge_e": 2.5}, "Sr": {"coordination": 4.0, "bond_A": 2.344, "bader_charge_e": 1.4}, "Sn": {"coordination": 4.0, "bond_A": 2.044, "bader_charge_e": 2.05}, "N": {"coordination": 3.8, "bond_A": 1.903, "bader_charge_e": -2.43}}}, "gap_eV": {"r²SCAN+rVV10": 3.28, "HSE06": 4.13}}, "uniform_reversal": {"by the layered hexagonal structure": {"motion": "Each buckled layer flattens, and buckles the other way.", "barrier_meV_per_formula_unit": {"r²SCAN+rVV10": 270.1, "r²SCAN": 279.2, "PBEsol": 231.2, "LDA": 232.0, "HSE06": 267.2}, "polarisation_uC_per_cm2": {"r²SCAN+rVV10": 130.3, "r²SCAN": 130.0, "PBEsol": 129.3, "LDA": 131.4}, "steepest_slope_as_a_field_there_and_back_MV_per_cm": {"r²SCAN+rVV10": [32.1, 32.7], "r²SCAN": [32.8, 33.3], "PBEsol": [28.1, 28.5], "LDA": [28.7, 29.1]}, "reversed_state's_energy_meV_per_formula_unit": {"r²SCAN+rVV10": 7.9, "r²SCAN": 7.7, "PBEsol": 7.3, "LDA": 7.6}, "r²SCAN+rVV10": {"anions'_mean_travel_against_the_cations_A": 1.189, "effective_charge_of_an_anion_over_that_travel_e": -2.97, "images": {"charge_switched_uC_per_cm2": [0.0, 7.5, 18.9, 36.4, 61.9, 97.3, 146.5, 175.5, 204.8, 226.4, 241.8, 252.7, 260.5], "energy_meV_per_formula_unit": [0.0, 17.4, 65.6, 137.7, 212.5, 259.5, 270.3, 258.3, 208.2, 138.5, 73.3, 26.5, 7.9], "largest_force_left_eV_per_A": 0.04}}, "top": {"r²SCAN+rVV10": {"a_A": 3.334, "c_A": 4.28, "c_over_a": 1.284, "mean_u": 0.5141, "least_and_most_buckling_of_a_column_A": [-0.07, -0.05], "volume_per_cation_site_A3": 20.61, "by_element": {"Al": {"coordination": 4.4, "bond_A": 1.946, "bader_charge_e": 2.52}, "Sr": {"coordination": 4.9, "bond_A": 2.306, "bader_charge_e": 1.36}, "Sn": {"coordination": 4.8, "bond_A": 2.089, "bader_charge_e": 2.15}, "N": {"coordination": 4.3, "bond_A": 1.952, "bader_charge_e": -2.45}}}, "gap_eV": {"r²SCAN+rVV10": 2.82, "HSE06": 3.6}}}}, "lowest_free_path_found": {"search": "PET-MAD relaxed 10 paths, towards 1 reversed state. The one that was kept, by its r²SCAN+rVV10 top, began as the route by the layered hexagonal structure, taken by single columns. It has 21 high summits in PET-MAD, of which r²SCAN+rVV10 refined 1.", "barrier_meV_per_formula_unit": {"r²SCAN+rVV10": 83.9, "r²SCAN": 80.5, "PBEsol": 81.5, "LDA": 85.0, "HSE06": 80.7}, "r²SCAN+rVV10": {"barrier_eV_per_cell": 4.03, "barrier_over_the_lowest_uniform_one": 0.31, "columns_at_the_top": {"under a fifth of the way": 10, "on their way": 1, "over four fifths of the way": 13}}, "top": {"r²SCAN+rVV10": {"a_A": 3.167, "c_A": 5.098, "c_over_a": 1.61, "mean_u": 0.5162, "least_and_most_buckling_of_a_column_A": [-0.69, 0.72], "volume_per_cation_site_A3": 22.14, "by_element": {"Al": {"coordination": 3.9, "bond_A": 1.893, "bader_charge_e": 2.5}, "Sr": {"coordination": 4.0, "bond_A": 2.352, "bader_charge_e": 1.41}, "Sn": {"coordination": 4.0, "bond_A": 2.048, "bader_charge_e": 2.05}, "N": {"coordination": 3.8, "bond_A": 1.899, "bader_charge_e": -2.43}}}, "gap_eV": {"r²SCAN+rVV10": 2.87, "HSE06": 3.73}}}, "changes": {"from": "AlN, stress-free", "the barrier to uniform reversal by the layered hexagonal structure, in meV per formula unit": {"r²SCAN+rVV10": 43.9, "r²SCAN": 44.4, "PBEsol": 36.7, "LDA": 37.9, "HSE06": 43.6, "methods_agree_on_the_sign": "yes"}, "the barrier on the lowest free path found, in meV per formula unit": {"r²SCAN+rVV10": -11.1, "r²SCAN": -10.9, "PBEsol": -11.0, "LDA": -11.0, "HSE06": -11.3, "methods_agree_on_the_sign": "yes"}, "the polarisation that reverses by the layered hexagonal structure, in μC/cm²": {"r²SCAN+rVV10": -4.7, "r²SCAN": -4.7, "PBEsol": -4.5, "LDA": -4.6, "methods_agree_on_the_sign": "yes"}}, "r²SCAN+rVV10_structure_at_the_top_by_the_layered_hexagonal_structure": {"cell_A": [[10.003, 0.0, 0.0], [0.0, 11.551, 0.0], [0.0, 0.0, 8.56]], "fractional_positions": {"Al": "0.9985 0.0021 0.9690; 0.1639 0.2508 0.9688; 0.0001 0.1677 0.2145; 0.1604 0.4165 0.2076; 0.9951 0.0017 0.4656; 0.1624 0.2543 0.4659; 0.0003 0.1674 0.7201; 0.1555 0.4167 0.7272; 0.9962 0.5001 0.9680; 0.1607 0.7513 0.9678; 0.0013 0.6648 0.2149; 0.1600 0.9153 0.2122; 0.9933 0.5000 0.4661; 0.1570 0.7489 0.4670; 0.0002 0.6634 0.7197; 0.1581 0.9155 0.7222; 0.3295 0.9983 0.9676; 0.5034 0.2410 0.9739; 0.3307 0.1707 0.2075; 0.5049 0.4133 0.2106; 0.5048 0.2462 0.4585; 0.3305 0.1650 0.7274; 0.3291 0.5030 0.9671; 0.4995 0.7510 0.9565; 0.3284 0.6718 0.2077; 0.5020 0.9180 0.2094; 0.5027 0.7505 0.4795; 0.3245 0.6751 0.7271; 0.5054 0.9180 0.7250; 0.6711 0.9981 0.9683; 0.8337 0.2476 0.9670; 0.6710 0.1630 0.2155; 0.8376 0.4113 0.2148; 0.6732 0.9971 0.4660; 0.8346 0.2472 0.4672; 0.6710 0.1578 0.7186; 0.8394 0.4141 0.7190; 0.6740 0.4995 0.9614; 0.8385 0.7541 0.9576; 0.8367 0.9202 0.2166; 0.6786 0.4991 0.4713; 0.8408 0.7555 0.4776; 0.6738 0.6701 0.7159; 0.8373 0.9201 0.7178", "Sr": "0.3322 0.0025 0.4676; 0.4992 0.4100 0.7170", "Sn": "0.3286 0.5019 0.4677; 0.6696 0.6698 0.2194", "N": "0.9984 0.0043 0.2202; 0.1629 0.2525 0.2187; 0.0017 0.1665 0.4752; 0.1506 0.4157 0.4728; 0.9982 0.0039 0.7288; 0.1639 0.2526 0.7300; 0.9989 0.1677 0.9734; 0.1632 0.4183 0.9763; 0.9972 0.5009 0.2203; 0.1630 0.7478 0.2194; 0.9978 0.6615 0.4762; 0.1354 0.9032 0.4735; 0.9969 0.4993 0.7283; 0.1597 0.7517 0.7299; 0.9964 0.6652 0.9726; 0.1582 0.9143 0.9766; 0.3323 0.9991 0.1986; 0.5034 0.2444 0.2153; 0.3318 0.2009 0.4751; 0.5137 0.4157 0.4472; 0.3275 0.9954 0.7476; 0.5038 0.2153 0.7317; 0.3292 0.1701 0.9757; 0.5010 0.4194 0.9940; 0.3277 0.5039 0.2190; 0.4906 0.7535 0.2238; 0.3305 0.6804 0.4760; 0.5288 0.9042 0.4802; 0.3020 0.5154 0.7302; 0.5006 0.7458 0.7260; 0.3319 0.6707 0.9730; 0.5053 0.9143 0.9689; 0.6689 0.9970 0.2192; 0.8353 0.2482 0.2259; 0.6696 0.1627 0.4685; 0.8363 0.4122 0.4724; 0.6741 0.9964 0.7297; 0.8323 0.2486 0.7223; 0.6733 0.1630 0.9797; 0.8354 0.4121 0.9756; 0.6757 0.4942 0.2216; 0.8462 0.7567 0.2292; 0.6710 0.6658 0.4774; 0.8354 0.9193 0.4734; 0.6956 0.5128 0.7258; 0.8379 0.7547 0.7200; 0.6706 0.6703 0.9691; 0.8361 0.9155 0.9754"}}, "run_times": ["one route's r²SCAN+rVV10 relaxations and elastic bands in our DFT code, with starts and steps from PET-MAD (96 atoms): 2,135 s on 8 vCPUs (Intel Xeon).", "a search for paths with PET-MAD, and its r²SCAN+rVV10 saddles in our DFT code, 2 runs (96 atoms): 2,158 to 5,692 s each on 16 vCPUs (AMD EPYC, Intel Xeon).", "r²SCAN+rVV10 single points in our DFT code, with a search for lower electronic states and Bader charges (96 atoms): 478 s on 8 vCPUs (AMD EPYC).", "the phases, bands and saddle relaxed again in r²SCAN, in our DFT code, with steps from PET-MAD (96 atoms): 751 s on 8 vCPUs (Intel Xeon).", "r²SCAN single points in our DFT code, with a search for lower electronic states (96 atoms): 84 s on 8 vCPUs (AMD EPYC).", "the phases, bands and saddle relaxed again in PBEsol, in our DFT code, with steps from PET-MAD (96 atoms): 787 s on 8 vCPUs (Intel Xeon).", "PBEsol single points in our DFT code, with a search for lower electronic states (96 atoms): 62 s on 8 vCPUs (AMD EPYC 9755).", "the phases, bands and saddle relaxed again in LDA, in our DFT code, with steps from PET-MAD (96 atoms): 449 s on 8 vCPUs (AMD EPYC).", "LDA single points in our DFT code, with a search for lower electronic states (96 atoms): 103 s on 8 vCPUs (AMD EPYC).", "HSE06 single points in our DFT code, with a search for lower electronic states (96 atoms): 31 s on one H100.", "r²SCAN+rVV10 single points in our DFT code, with a search for lower electronic states and Berry phases (96 atoms): 194 s on 8 vCPUs (Intel Xeon).", "r²SCAN single points in our DFT code, with a search for lower electronic states and Berry phases (96 atoms): 312 s on 8 vCPUs (Intel Xeon).", "PBEsol single points in our DFT code, with a search for lower electronic states and Berry phases (96 atoms): 100 s on 8 vCPUs (AMD EPYC 9755).", "LDA single points in our DFT code, with a search for lower electronic states and Berry phases (96 atoms): 69 s on 8 vCPUs (AMD EPYC 9755)."]}